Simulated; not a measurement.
{"molecule": "HfCp2", "what": "The cross section and rate for the ionisation of bis(cyclopentadienyl)hafnium by electrons, with its polarisability, in the gas", "formula": "C10H10Hf", "ligands": {"Cp": "cyclopentadienyl"}, "about": "Each species is calculated as one molecule in vacuum, in its lowest form found. Molecules are chosen to fill series, and some have never been made.", "series": ["The ions of MCp2, in the gas", "The ions of HfCpX, in the gas", "The ions of HfX2, in the gas", "The ions of HfCp2Hₙ, in the gas", "The ions of HfCp₂₋ₙHₙ, in the gas", "The ions of HfCp2Meₙ, in the gas", "The ions of HfCp₂₋ₙMeₙ, in the gas", "The ions of HfCp2Fₙ, in the gas", "The ions of HfCp₂₋ₙFₙ, in the gas", "The ions of HfCp2Clₙ, in the gas", "The ions of HfCp₂₋ₙClₙ, in the gas", "The ions of HfCp2Brₙ, in the gas", "The ions of HfCp₂₋ₙBrₙ, in the gas", "The ions of HfCp2(NH2)ₙ, in the gas", "The ions of HfCp₂₋ₙ(NH2)ₙ, in the gas", "The ions of HfCp₂₋ₙ(NMe2)ₙ, in the gas", "The ions of HfCp2(OH)ₙ, in the gas", "The ions of HfCp₂₋ₙ(OH)ₙ, in the gas", "The ions of HfCp2(OMe)ₙ, in the gas", "The ions of HfCp₂₋ₙ(OMe)ₙ, in the gas"], "method": {"structure": "The lowest form found of the neutral, a triplet, from starts that the learned potential OrbMol-v2 proposed. It was relaxed in ωB97X-D3(BJ), in PySCF.", "cross_section": "The binary-encounter-Bethe (BEB) model of Kim and Rudd (Phys. Rev. A 50, 3954), a formula with no fitted constant, on the binding and kinetic energies of Hartree–Fock orbitals from PySCF 2.15.1. Those are in def2-TZVP. The level with the largest share (98%) of the orbital that ωB97X-D3(BJ)'s ion lacks is moved to ωB97M-V's vertical ionisation energy, as is any that lies above that, and the others keep Hartree–Fock's energies, which are often too deep. The rates depend strongly on those levels, so they're rougher than the peak. It's the total over all the ions that a collision gives, but leaves out excitation followed by autoionisation. Orbitals of like energies are listed together. Atoms beyond Ne have that basis uncontracted, and SBKJC core potentials, after Huo and Kim (Chem. Phys. Lett. 319, 576). Ionisation from those cores is left out.", "on_G₀W₀'s_levels": "The same sum, on ωB97X-D3(BJ)'s orbitals in that basis, with their binding energies from PySCF's G₀W₀ (density-fitted, by analytic continuation), and with no level moved. Each estimates a band of the photoelectron spectrum, without spin–orbit coupling, though beyond about 20 eV a real band often breaks up into satellites. Levels that DFT puts deeper than 40 eV only keep DFT's energies, and are marked so. A level's make-up is Löwdin's, in the free atoms' orbitals. Each spin has levels of its own, which only roughly stand for the ion's multiplets.", "dipole_and_polarisability": "ωB97M-V without its VV10 term, in PySCF, with all electrons in x2c-TZVPPall and diffuse functions. The polarisability is the electronic part alone, from the dipole in small static fields."}, "checks_against_measurements": ["On 1 measured peak cross section of a transition metal's compound, BEB on Hartree–Fock's levels is off by 0.30 Å² (2.0%), but that is too few to judge. BEB on G₀W₀'s levels is off by 9.7%.", "The rates, and the cross sections away from the peak, aren't checked.", "On 23 measured first photoelectron bands of transition metals' compounds (mostly closed shells), G₀W₀ is off by a mean of 0.25 eV (2.6%) and at most 0.7 eV, which passes the limit of 5% that was set beforehand. Their deeper levels aren't checked.", "On 16 measured polarisabilities (of hydrides, halides, three metallocenes and OsO4), ωB97M-V is off by a mean of 0.31 Å³ (3.6%), which passes the limit of 6% that was set beforehand, as do its trends. It had no case like this one, so this counts as unchecked."], "doubts": ["Some of these results are doubtful; see the notes after them."], "vertical_ionisation_energy_eV": {"ωB97M-V": 5.37, "PBE0-D3(BJ)": 5.5, "r²SCAN-D4": 5.61, "B2GP-PLYP-D3(BJ)": 5.45}, "Hartree–Fock_orbitals_[binding_eV,kinetic_eV,electrons]": [[5.8, 20.5, 1, "moved to the ionisation energy"], [6.2, 29.0, 1], [8.7, 29.1, 1], [9.0, 28.8, 2], [9.2, 29.0, 2], [9.4, 29.2, 2], [9.6, 29.0, 1], [13.9, 27.7, 2], [14.4, 36.6, 8], [15.1, 33.8, 8], [15.3, 24.5, 2], [19.3, 25.9, 4], [20.2, 35.6, 8], [26.2, 41.2, 8], [31.8, 38.8, 4], [42.1, 43.8, 2], [43.0, 41.7, 1], [43.9, 42.3, 3], [79.6, 32.9, 2], [305.7, 435.9, 20]], "BEB_cross_section_Å²": {"8 eV": 1.38, "10 eV": 2.92, "12 eV": 5.05, "15 eV": 7.83, "20 eV": 13.2, "30 eV": 20.8, "50 eV": 26.6, "70 eV": 27.5, "100 eV": 26.3, "200 eV": 20.5, "500 eV": 11.9, "1000 eV": 7.17}, "its_peak": {"eV": 68, "Å²": 27.5}, "BEB_rate_coefficient_for_Maxwellian_electrons_m³_per_s": {"kT = 2 eV": {"value": 3.8e-15, "with_the_methods'_highest_and_lowest_ionisation_energies": [3.4e-15, 3.8e-15]}, "kT = 3 eV": {"value": 1.6e-14, "with_the_methods'_highest_and_lowest_ionisation_energies": [1.5e-14, 1.6e-14]}, "kT = 5 eV": {"value": 6.2e-14, "with_the_methods'_highest_and_lowest_ionisation_energies": [6e-14, 6.2e-14]}, "kT = 10 eV": {"value": 2.4e-13, "with_the_methods'_highest_and_lowest_ionisation_energies": [2.3e-13, 2.4e-13]}}, "on_G₀W₀'s_levels": {"G₀W₀_levels_[binding_eV,kinetic_eV,electrons,make-up]": [[5.3, 30.0, 1, "77% Hf 5d, 20% C 2p"], [5.5, 22.6, 1, "55% Hf 5d, 36% Hf 6s"], [8.5, 30.5, 1, "97% C 2p"], [8.8, 30.4, 2, "94% C 2p"], [9.0, 30.8, 3, "84% C 2p"], [9.3, 31.0, 2, "80% C 2p"], [12.6, 29.3, 2, "91% C 2p"], [13.0, 37.0, 8, "78% C 2p"], [13.6, 24.8, 2, "87% C 2p"], [13.7, 34.7, 8, "70% C 2p, 27% H 1s"], [17.4, 26.3, 4, "56% C 2p, 30% H 1s"], [17.9, 36.4, 8, "48% C 2p, 25% C 2s"], [22.4, 42.0, 8, "54% C 2s, 29% C 2p"], [26.7, 39.3, 4, "62% C 2s, 23% C 2p"], [38.2, 43.0, 3, "97% Hf 5p"], [39.0, 42.9, 2, "98% Hf 5p"], [40.0, 42.0, 1, "94% Hf 5p", "DFT's"], [71.6, 33.5, 2, "97% Hf 5s", "DFT's"], [279.7, 435.4, 20, "99% C 1s", "DFT's"]], "BEB_cross_section_Å²": {"8 eV": 1.68, "10 eV": 3.45, "12 eV": 5.65, "15 eV": 9.38, "20 eV": 15.7, "30 eV": 24.3, "50 eV": 30.6, "70 eV": 31.3, "100 eV": 29.8, "200 eV": 23.0, "500 eV": 13.2, "1000 eV": 7.96}, "its_peak": {"eV": 66, "Å²": 31.4}, "BEB_rate_coefficient_for_Maxwellian_electrons_m³_per_s": {"kT = 2 eV": 4.5e-15, "kT = 3 eV": 1.9e-14, "kT = 5 eV": 7.3e-14, "kT = 10 eV": 2.8e-13}, "agreement": "Its first level, at 5.33 eV, is 1% below ωB97M-V's vertical ionisation energy. Its peak is 14% above that on Hartree–Fock's levels, and its rate at kT = 3 eV is 18% above theirs."}, "in_ωB97M-V": {"dipole_moment_D": 0.17, "mean_polarisability_Å³": 23.3}, "atoms_in_ωB97X-D3(BJ)_Å": "Hf 0.000 0.000 0.000; C 2.020 1.334 -0.156; C 2.426 0.035 -0.581; C 2.326 -0.835 0.532; C 1.869 -0.093 1.649; C 1.674 1.255 1.228; H 2.026 2.238 -0.766; H 2.772 -0.237 -1.577; H 2.550 -1.902 0.526; H 1.714 -0.482 2.655; H 1.369 2.086 1.863; C -1.548 1.565 -1.025; C -1.898 1.465 0.357; C -2.418 0.157 0.582; C -2.382 -0.541 -0.650; C -1.852 0.318 -1.644; H -1.166 2.453 -1.528; H -1.834 2.265 1.095; H -2.797 -0.231 1.527; H -2.695 -1.574 -0.805; H -1.721 0.074 -2.697", "notes_on_the_results": {"doubts": ["The singlet of HfCp2 lies too close to its triplet to be sure of its spin."]}, "run_times": ["ωB97X-D3(BJ) relaxations of a neutral species, with its vibrations, and its single points in four functionals and with spin–orbit coupling, and its ions at that structure, its Hartree–Fock orbitals and its dipole in small fields, in PySCF (21 atoms): 3,549 s on 16 vCPUs (Intel Xeon).", "ωB97X-D3(BJ) single points of a neutral and its cation, with the neutral's Hartree–Fock orbitals and G0W0 levels, in PySCF (21 atoms): 484 s on 16 vCPUs (Intel Xeon)."]}